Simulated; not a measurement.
{"formula": "Ba2HfVS6", "space_group": "Fm-3m", "property": "band gap", "method": {"name": "HSE06, without phonons or spin–orbit coupling", "program": "dft", "known_error": "In our tests HSE06 left no gap in two magnets that are measured to have one of about 1 eV or more."}, "notes": ["The calculation keeps the crystal's symmetry, so it could miss a gap that needs orbitals or charges to order, or atoms to pair.", "The remaining notes are on the crystal's structure and ground state.", "Without a U, r²SCAN can turn an insulating sulfide or selenide with moments into a metal, as r²SCAN did GaV₄S₈ in our tests, though most such metals had no gap in HSE06 either.", "r²SCAN can give a metal moments that are too large, or that the real one lacks, and can choose the wrong order."], "caution": "Some of these results are doubtful; see the notes after them.", "structure": {"cell": {"a": 9.733}, "sites": [["Ba", "8c", 0.25, 0.25, 0.25], ["Hf", "4a", 0, 0, 0], ["V", "4b", 0.5, 0.5, 0.5], ["S", "24e", 0.2561, 0, 0]], "relaxed_in": "r²SCAN", "starting_structure": "a calculated one from the Alexandria database"}, "values": {"band_gap_eV": 0.0}, "ground_state": {"method": "r²SCAN", "program": "dft", "energy_above_hull_meV_per_atom": 99, "band_gap_eV": 0.0, "band_gap_with_spin_orbit_eV": 0.0, "magnetic_order": "ferromagnetic"}, "notes_on_the_results": {"notes": ["It isn't counted as a half-metal in HSE06: the minority spin has a gap of 1.19 eV, but the Fermi level lies at or beyond its lower edge.", "HSE06's state is the lower of two that were found with the d or f orbitals filled differently, by 18 meV per atom.", "The remaining notes are on the crystal's structure and ground state.", "The V ions lie on a symmetry axis and, by a rough count from the net moment, may have their d level partly filled. Uniform strains that split it led to no clearly lower state, but no run started from a Jahn–Teller distortion that alternates from ion to ion. So r²SCAN could have missed a gap that needs such a distortion, or an order of the orbitals or charges."]}, "run_times": {"this_property": ["HSE06 single point with band energies, 2 runs (10 atoms, 4×4×4 k-mesh, bands at 3 k-points, spin-polarised): 2.2 to 2.3 min each on 16 vCPUs (AMD EPYC).", "PBEsol+U single point (10 atoms, 16 k-points, spin-polarised): 7 s on 4 vCPUs (AMD EPYC).", "PBEsol+U search for the lowest filling of the orbitals (10 atoms, 16 k-points, spin-polarised, light settings): 97 s on 4 vCPUs (AMD EPYC).", "PBEsol+U single point, 3 runs (10 atoms, 16 k-points, spin-polarised): 6 to 9 s each on 4 vCPUs (AMD EPYC), summing to 22 s.", "Together these used 81 vCPU-minutes."]}}